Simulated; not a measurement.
{"material": "GaN with Sc on 41.7% of the cation sites, with the dopants filling adjacent basal planes in turn, stress-free", "wanted": "its permittivity, stiffness and piezoelectric constants", "series": ["GaN with 20 Sc on cation sites, in a cell of 48 formula units, stress-free: the dopants' arrangement changes", "GaN with n Sc on cation sites, in a cell of 48 formula units, with the dopants filling adjacent basal planes in turn, stress-free: the number n changes"], "method": "Plane-wave PAW DFT in our DFT code, at 0 K, in a neutral periodic cell of 48 formula units, Ga28Sc20N48, with a smooth cutoff centred at 570 eV (510 in HSE06). Structures were searched with the learned potential PET-MAD, and relaxed on the forces of r²SCAN+rVV10. The cell's a and c are relaxed, and it keeps its hexagonal shape. Values in r²SCAN, PBEsol, LDA and HSE06 are each relaxed again in that functional, on its own lattice. Gaps are between the last filled and the first empty level on four k-points that include Γ, after a search for lower electronic states. Optical permittivities and Born charges are by perturbation theory, on k-points that our DFT code refines. The ions' harmonic response, the stiffness and the Berry phases are by finite differences on a shifted 2×2×2 k-mesh, and in HSE06 on those four points.", "definitions": "Permittivities are relative and at fixed strain, stiffnesses are at fixed field, and piezoelectric constants are the proper ones. All are those of one domain, with no part from moving walls, hopping defects or a change of phase. Axis 3 is c, from a cation to the anion that it bonds along c, and the tensors are averaged about it. d33f = e33/C33 and e31f = e31 − e33·C13/C33 are a clamped film's, kt² = e33²/(e33² + ε₀·ε33·C33), and the sound speed is the longitudinal one at open circuit. The effective polar frequency is that at which one vibration with all the Born charges' strength would give the ions' part of the permittivity. The shifts are means along axis 3, for a field or a strain along it, and linearity is tested only there. Coordinations are Hoppe's effective ones.", "known_errors": ["Mean errors of r²SCAN+rVV10 against measurements at room temperature, with marks that were set beforehand: undoped wurtzites' stiffness, 5% on 15 values (mark 10%); undoped wurtzites' piezoelectric constants, 17% on 6 values (mark 20%); undoped wurtzites' static permittivity, 8% on 5 values (mark 15%); d33 in wurtzite alloys other than AlScN, 57% on 4 values (mark 30%), which misses; their gain in d33, 37% on 6 changes with doping (mark 50%); wurtzites' optical permittivity, 12% on 11 values (mark 10%) and 37% on 5 changes with doping (mark 50%), which misses.", "For GaN alone, the sizes were off by these amounts: static permittivity +0 to +1% (2 values); stiffness −2 to +5% (5 values); optical permittivity +1% (1 value).", "Most alloys' measured values are films' or resonators', and laboratories differ by up to about half, so that error may not all be the method's. Strained films, GaN's piezoelectric constants and hosts other than AlN, GaN and ZnO weren't checked against measurements.", "Against denser k-meshes, in three alloys, the semilocal permittivities, stiffnesses and e33 moved by 0.2% at most, and the shears' e by under 2%.", "In 8 polar cells VASP, along our DFT code's patterns of shifts, differed on average by 12.6% in the ions' part of ε33, 1.2% in e33 and 0.3% in C33.", "In 12 nitride alloys, the standard deviation between two or three quasi-random arrangements was 0 to 8% in e33, 1 to 12% in d33f and 0 to 5% in ε33."], "phases": {"wurtzite": {"static_permittivity_33": {"r²SCAN+rVV10": 12.08, "r²SCAN": 12.16, "PBEsol": 12.92, "LDA": 12.56, "HSE06": 11.74}, "static_permittivity_11": {"r²SCAN+rVV10": 11.16, "r²SCAN": 11.24, "PBEsol": 11.78, "LDA": 11.45, "HSE06": 10.76}, "optical_permittivity_33": {"r²SCAN+rVV10": 5.89, "r²SCAN": 5.87, "PBEsol": 6.45, "LDA": 6.38, "HSE06": 5.47}, "optical_permittivity_11": {"r²SCAN+rVV10": 5.92, "r²SCAN": 5.9, "PBEsol": 6.43, "LDA": 6.35, "HSE06": 5.49}, "e33_C_per_m2": {"r²SCAN+rVV10": 1.1, "r²SCAN": 1.03, "PBEsol": 1.09, "LDA": 1.15, "HSE06": 1.08}, "e31_C_per_m2": {"r²SCAN+rVV10": -0.38, "r²SCAN": -0.35, "PBEsol": -0.38, "LDA": -0.4, "HSE06": -0.36}, "e15_C_per_m2": {"r²SCAN+rVV10": -0.33, "r²SCAN": -0.31, "PBEsol": -0.33, "LDA": -0.35, "HSE06": -0.31}, "d33_pm_per_V": {"r²SCAN+rVV10": 6.8, "r²SCAN": 6.3, "PBEsol": 7.2, "LDA": 7.4, "HSE06": 6.4}, "d31_pm_per_V": {"r²SCAN+rVV10": -3.0, "r²SCAN": -2.7, "PBEsol": -3.1, "LDA": -3.2, "HSE06": -2.7}, "d15_pm_per_V": {"r²SCAN+rVV10": -5.5, "r²SCAN": -5.0, "PBEsol": -5.7, "LDA": -6.0, "HSE06": -4.7}, "d33f_pm_per_V": {"r²SCAN+rVV10": 4.15, "r²SCAN": 3.89, "PBEsol": 4.36, "LDA": 4.33, "HSE06": 4.03}, "e31f_C_per_m2": {"r²SCAN+rVV10": -0.88, "r²SCAN": -0.8, "PBEsol": -0.88, "LDA": -0.95, "HSE06": -0.83}, "thickness_coupling_kt2_percent": {"r²SCAN+rVV10": 4.1, "r²SCAN": 3.6, "PBEsol": 4.0, "LDA": 4.3, "HSE06": 4.0}, "C33_GPa": {"r²SCAN+rVV10": 265, "r²SCAN": 264, "PBEsol": 251, "LDA": 266, "HSE06": 267}, "C11_GPa": {"r²SCAN+rVV10": 279, "r²SCAN": 277, "PBEsol": 267, "LDA": 282, "HSE06": 284}, "C12_GPa": {"r²SCAN+rVV10": 124, "r²SCAN": 120, "PBEsol": 119, "LDA": 128, "HSE06": 122}, "C13_GPa": {"r²SCAN+rVV10": 119, "r²SCAN": 116, "PBEsol": 115, "LDA": 125, "HSE06": 116}, "C44_GPa": {"r²SCAN+rVV10": 60, "r²SCAN": 62, "PBEsol": 57, "LDA": 58, "HSE06": 66}, "sound_speed_along_c_km_per_s": {"r²SCAN+rVV10": 7.54, "r²SCAN": 7.53, "PBEsol": 7.33, "LDA": 7.45, "HSE06": 7.58}, "gap_eV": {"r²SCAN+rVV10": 2.86, "r²SCAN": 2.85, "PBEsol": 2.42, "LDA": 2.63, "HSE06": 3.62}, "lattice_constants_A": {"r²SCAN+rVV10": [3.307, 5.296], "r²SCAN": [3.314, 5.309], "PBEsol": [3.306, 5.292], "LDA": [3.275, 5.248], "HSE06": [3.314, 5.297]}, "what_explains_them_in_r²SCAN+rVV10": {"c_over_a": 1.601, "mean_u": 0.3816, "least_and_most_buckling_of_a_column_A": [0.6, 0.69], "volume_per_cation_site_A3": 25.08, "density_g_per_cm3": 4.86, "by_element": {"Sc": {"coordination": 4.0, "bond_A": 2.057, "bader_charge_e": 1.86, "born_charge_11_33_e": [3.14, 3.11], "shift_against_N_pm_per_MV_per_cm": 0.3, "shift_against_N_pm_per_percent_of_strain": 1.2}, "Ga": {"coordination": 4.0, "bond_A": 1.979, "bader_charge_e": 1.64, "born_charge_11_33_e": [2.73, 2.86], "shift_against_N_pm_per_MV_per_cm": 0.28, "shift_against_N_pm_per_percent_of_strain": 0.99}, "N": {"coordination": 3.9, "bond_A": 2.008, "bader_charge_e": -1.73, "born_charge_11_33_e": [-2.9, -2.96]}}, "effective_polar_frequency_11_33_per_cm": [533, 499], "ions'_part_of_the_permittivity_33": {"linear": 6.19, "between fields of ±1 MV/cm": 6.19}, "with_the_ions_clamped": {"e33_C_per_m2": -0.93, "C33_GPa": 348}, "ions'_part_of_e33_C_per_m2": {"linear": 2.03, "between strains of ±0.5%": 2.03}}}}, "changes": {"from": "GaN with Sc on 41.7% of the cation sites, stress-free", "the wurtzite phase's static permittivity along c": {"r²SCAN+rVV10": -1.7, "r²SCAN": -1.62, "PBEsol": -1.64, "LDA": -1.69, "HSE06": -1.53, "methods_agree_on_the_sign": "yes"}, "the wurtzite phase's e33, in C/m²": {"r²SCAN+rVV10": -0.89, "r²SCAN": -0.83, "PBEsol": -0.87, "LDA": -0.96, "HSE06": -0.79, "methods_agree_on_the_sign": "yes"}, "the wurtzite phase's d33 with its plane clamped, in pm/V": {"r²SCAN+rVV10": -5.78, "r²SCAN": -5.18, "PBEsol": -5.91, "LDA": -6.42, "HSE06": -4.92, "methods_agree_on_the_sign": "yes"}, "the wurtzite phase's thickness coupling kt², in %": {"r²SCAN+rVV10": -9.8, "r²SCAN": -8.5, "PBEsol": -9.5, "LDA": -10.9, "HSE06": -8.4, "methods_agree_on_the_sign": "yes"}, "the wurtzite phase's C33, in GPa": {"r²SCAN+rVV10": 64, "r²SCAN": 59, "PBEsol": 60, "LDA": 70, "HSE06": 58, "methods_agree_on_the_sign": "yes"}}, "r²SCAN+rVV10_structure_of_the_wurtzite_phase": {"cell_A": [[9.922, 0.0, 0.0], [0.0, 11.457, 0.0], [0.0, 0.0, 10.592]], "fractional_positions": {"Sc": "0.9981 0.9982 0.9921; 0.1664 0.2499 0.9890; 0.9971 0.1646 0.2552; 0.1667 0.4181 0.2548; 0.9992 0.5026 0.9925; 0.1658 0.7484 0.9923; 0.1655 0.9134 0.2552; 0.3356 0.9992 0.9924; 0.5007 0.2514 0.9931; 0.3350 0.1673 0.2560; 0.3353 0.4992 0.9930; 0.5003 0.7517 0.9916; 0.3348 0.6666 0.2568; 0.6671 0.9974 0.9964; 0.8327 0.2501 0.9886; 0.6668 0.1650 0.2566; 0.8299 0.4192 0.2556; 0.6647 0.5006 0.9928; 0.8352 0.7509 0.9966; 0.6663 0.6707 0.2576", "Ga": "0.9996 0.9994 0.5063; 0.1664 0.2500 0.5092; 0.9998 0.1656 0.7453; 0.1666 0.4177 0.7455; 0.9994 0.6687 0.2567; 0.9999 0.5006 0.5060; 0.1663 0.7495 0.5066; 0.9992 0.6675 0.7445; 0.1670 0.9163 0.7454; 0.5006 0.4171 0.2557; 0.3338 0.9996 0.5060; 0.5003 0.2505 0.5062; 0.3343 0.1664 0.7452; 0.5002 0.4166 0.7447; 0.5020 0.9164 0.2565; 0.3339 0.4995 0.5060; 0.5000 0.7508 0.5072; 0.3337 0.6665 0.7448; 0.5010 0.9171 0.7446; 0.6671 0.9991 0.5031; 0.8333 0.2502 0.5097; 0.6660 0.1651 0.7453; 0.8330 0.4177 0.7453; 0.8329 0.9140 0.2570; 0.6659 0.5002 0.5064; 0.8343 0.7503 0.5035; 0.6677 0.6674 0.7449; 0.8326 0.9159 0.7444", "N": "0.9918 0.9948 0.1917; 0.1652 0.2488 0.1877; 0.9997 0.1668 0.4553; 0.1666 0.4163 0.4539; 0.9995 0.9990 0.6915; 0.1667 0.2501 0.6944; 0.9996 0.1648 0.9282; 0.1662 0.4185 0.9292; 0.9977 0.5090 0.1923; 0.1610 0.7440 0.1918; 0.0006 0.6667 0.4456; 0.1667 0.9164 0.4538; 0.9999 0.5010 0.6911; 0.1664 0.7496 0.6915; 0.9986 0.6682 0.9258; 0.1673 0.9161 0.9296; 0.3412 0.9963 0.1925; 0.5016 0.2567 0.1928; 0.3330 0.1669 0.4550; 0.5002 0.4166 0.4453; 0.3340 0.9996 0.6913; 0.5004 0.2503 0.6911; 0.3349 0.1663 0.9288; 0.5004 0.4165 0.9256; 0.3411 0.4968 0.1925; 0.4995 0.7582 0.1908; 0.3336 0.6667 0.4552; 0.4998 0.9165 0.4455; 0.3340 0.4996 0.6910; 0.5003 0.7507 0.6920; 0.3340 0.6662 0.9285; 0.5017 0.9174 0.9258; 0.6679 0.9911 0.1979; 0.8321 0.2510 0.1870; 0.6673 0.1671 0.4546; 0.8330 0.4165 0.4548; 0.6670 0.9992 0.6882; 0.8329 0.2500 0.6948; 0.6653 0.1637 0.9293; 0.8326 0.4184 0.9287; 0.6578 0.5010 0.1924; 0.8408 0.7529 0.1979; 0.6662 0.6669 0.4551; 0.8339 0.9166 0.4453; 0.6660 0.5003 0.6913; 0.8339 0.7503 0.6883; 0.6686 0.6680 0.9293; 0.8318 0.9153 0.9261"}}, "run_times": ["one phase's search with PET-MAD, and its r²SCAN+rVV10 relaxations in our DFT code, 2 runs (96 atoms): 111 to 156 s each on 8 vCPUs (AMD EPYC).", "r²SCAN+rVV10 relaxations and responses to fields and strains, for 1 phase, in our DFT code (96 atoms): 113 s on one H200.", "the phases relaxed again in r²SCAN, in our DFT code, with steps from PET-MAD (96 atoms): 73 s on 8 vCPUs (AMD EPYC).", "r²SCAN relaxations and responses to fields and strains, for 1 phase, in our DFT code (96 atoms): 80 s on one H200.", "the phases relaxed again in PBEsol, in our DFT code, with steps from PET-MAD (96 atoms): 27 s on 8 vCPUs (AMD EPYC).", "PBEsol relaxations and responses to fields and strains, for 1 phase, in our DFT code (96 atoms): 76 s on one H200.", "the phases relaxed again in LDA, in our DFT code, with steps from PET-MAD (96 atoms): 57 s on 8 vCPUs (AMD EPYC).", "LDA relaxations and responses to fields and strains, for 1 phase, in our DFT code (96 atoms): 61 s on one H200.", "HSE06 relaxations and responses to fields and strains, for 1 phase, in our DFT code (96 atoms): 199 s on one H200."]}